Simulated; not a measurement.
{"material": "amorphous SiO₂/largely crystalline HfO₂ with an oxide layer of 50% Be and 50% Tm", "family": "dipole layers between amorphous silica and largely crystalline hafnia", "design": {"dopant": "Be", "codopant": "Tm", "share": 50}, "added_cations_1e14_per_cm2": {"Be": 3.63, "Tm": 3.63}, "method": "Learned potentials made this structure. NEP89 quenched the two films, and PET-MAD relaxed them, and then, with every mass set to 25 u, melted the middle of the stack at 5000 K, held it at 3200 K for 4.5 ps, cooled it to 1400 K in 9 ps and then to 100 K, and relaxed it. r²SCAN in our DFT code at 500 eV (PAW, Γ point, dipole correction) then relaxed it for up to 12 steps, towards 0.12 eV/Å. Atoms tagged 0 stayed where the potentials put them, and those tagged 2 moved as one body. The undoped stacks' and crystalline oxides' values were calculated beforehand in our DFT code, with the same PAW files. A threshold shift is the vacuum step of a blank, which is the same stack with a layer of HfO₂, less this stack's. The learned potential is poor for open 4f shells, so it melted Lu in place of Tm, and only the DFT relaxation tells the two apart. There Tm is trivalent, with its 4f electrons held in the core, so their levels are left out of the gap.", "check_against_measurements": "This method missed its check: for six elements, differences between mean shifts were 0.32 V off, where 0.25 was allowed and predicting no change gives 0.44. That supports a large change's direction, and not its size. The other quantities are unchecked. No measured shift was compared for Be. No measured shift was compared for Tm.", "limits": "There is no silicon channel, gate metal or fixed charge, and the layer was put at the interface by hand. The potentials have no explicit long-range electrostatics. PET-MAD's energies favour large dipoles more than r²SCAN's do, so it probably exaggerates differences between layers. The slab's free faces can set its gap. The melt's height is fixed by an assumed volume for each oxide, which the added thickness mostly repeats.", "note": "This is one small glass. Its step scatters from glass to glass by 0.6 to 1.2 V, depending on the layer, so only the mean of many is a prediction. A state's shares are as our DFT code divides it among the atoms, and another division would give other shares.", "caution": "Some of these results are doubtful; see the notes after them.", "zero_of_the_shifts": "The blank only adds HfO₂ to HfO₂, which should shift nothing, yet its vacuum step lies 0.26 ± 0.05 V from that of the stack with no layer, for an unknown cause. So the zero of these shifts is unsure by about that much, and those from the blank were mostly more negative than the measured ones. This layer's mean shift is negative from the blank and positive from the stack with no layer, so the calculation doesn't show which way it moves a threshold.", "threshold_shift_of_all_cells_V": {"mean": -0.06, "standard_error": 0.083, "cells": 127, "mean_from_the_stack_with_no_layer": 0.203}, "r2SCAN": {"vacuum_step_hafnia_less_silica_eV": -1.42, "slab_gap_eV": 4.446, "highest_filled_state_shares": {"O": 0.95, "Si": 0.0, "Hf": 0.05, "Be": 0.0, "Tm": 0.0}, "lowest_empty_state_shares": {"O": 0.41, "Si": 0.0, "Hf": 0.59, "Be": 0.0, "Tm": 0.0}, "threshold_shift_V": -0.966, "largest_force_left_eV_per_angstrom": 0.059, "dopants": {"Be": {"effective_coordination_number": 3.42, "oxygen_bond_angstrom": 1.584, "share_of_its_oxygens_on_Si": 0.38, "share_of_its_oxygens_on_Hf": 0.62}, "Tm": {"effective_coordination_number": 5.51, "oxygen_bond_angstrom": 2.242, "share_of_its_oxygens_on_Si": 0.71, "share_of_its_oxygens_on_Hf": 0.48}}, "Si_O_Si_bridges": 40, "oxygens_on_one_Si": 16, "O_O_bonds": 0}, "structure_from_the_learned_potentials": {"cell_angstrom": [10.5, 10.5, 29.0], "elements": "O Si Si Si O O O Si O O O Si Si O Si O Si Si Si O Si O O Si O O O Si Si O O O O O Si O O Si O O Si O O O O Si O O Si O O O O Si O Si O O O Si Si O O Si O O O O O O O O Hf O O Hf O O O O Hf O O Hf Hf O Hf O O O Hf O Hf O O O O O Hf O Hf O O O Hf O O Hf O O Hf Hf O O Hf O O O O Hf Hf O O O O Hf O Hf O O Hf O O O Hf O O O Hf O Hf O O Hf O Be Tm Tm Be O Be O Be Tm O O Tm O O O O O", "tags": "111000111110010001101110010110011100010110000011001010110000011100100001212122111212211222111112212121112212111121222211221111222212112222221121111111111111111111", "positions_angstrom": [[5.792, 4.517, 12.341], [4.264, 3.996, 11.831], [6.398, 7.363, 9.448], [1.159, 3.825, 6.282], [6.919, 7.622, 6.298], [6.469, 1.469, 6.52], [10.136, 4.194, 10.241], [9.007, 3.681, 11.314], [8.838, 4.178, 14.741], [7.629, 0.046, 11.404], [1.709, 8.632, 15.539], [8.874, 3.632, 6.608], [10.361, 4.846, 8.783], [6.436, 7.04, 12.81], [3.841, 4.795, 6.086], [1.033, 4.197, 7.869], [7.846, 0.888, 7.197], [8.201, 1.065, 10.308], [4.249, 9.466, 10.376], [4.77, 3.497, 5.687], [6.87, 5.713, 11.947], [9.808, 0.957, 10.245], [3.204, 8.573, 11.258], [8.081, 8.376, 7.182], [1.217, 0.791, 8.519], [8.31, 4.99, 12.001], [1.856, 8.238, 7.7], [1.11, 7.691, 14.371], [0.456, 0.007, 9.705], [8.982, 2.022, 6.901], [10.392, 9.069, 9.152], [2.083, 6.351, 14.305], [5.57, 8.478, 10.323], [8.348, 7.366, 16.836], [2.26, 1.358, 7.416], [3.602, 4.779, 7.685], [3.718, 9.927, 8.91], [9.927, 3.189, 14.092], [2.317, 4.683, 5.494], [7.939, 2.663, 10.603], [6.212, 0.355, 15.166], [7.567, 8.204, 8.741], [1.594, 2.268, 6.268], [10.159, 4.002, 5.656], [4.715, 6.122, 5.764], [6.066, 3.047, 6.57], [3.411, 5.246, 12.279], [3.966, 2.59, 12.74], [0.318, 7.854, 8.175], [0.245, 6.421, 8.949], [1.394, 10.311, 11.001], [8.157, 9.908, 6.641], [3.397, 4.298, 14.852], [4.162, 3.597, 8.628], [9.652, 2.852, 12.527], [1.83, 4.821, 14.881], [7.372, 3.883, 6.046], [3.384, 2.216, 8.229], [7.768, 0.681, 8.782], [3.17, 9.232, 7.533], [5.41, 7.195, 6.774], [4.172, 3.736, 10.231], [6.832, 6.176, 10.398], [2.113, 9.441, 12.138], [5.585, 6.609, 8.289], [2.811, 0.039, 6.64], [4.764, 0.138, 11.356], [9.612, 7.793, 7.055], [8.996, 4.578, 7.93], [4.389, 8.449, 6.842], [5.712, 3.369, 8.142], [10.185, 7.3, 14.963], [4.253, 0.064, 23.078], [9.254, 5.47, 18.452], [5.725, 0.065, 21.693], [2.984, 10.439, 19.391], [2.96, 8.822, 23.45], [8.245, 7.064, 21.498], [7.018, 1.956, 19.763], [6.882, 8.769, 19.819], [2.673, 2.036, 17.19], [8.249, 3.564, 21.499], [9.398, 8.387, 18.963], [4.253, 3.565, 23.08], [6.837, 5.318, 21.984], [7.681, 0.177, 17.719], [0.766, 4.897, 18.25], [5.72, 7.066, 21.69], [0.154, 1.814, 23.501], [0.154, 8.816, 23.503], [6.217, 1.604, 17.848], [2.752, 3.8, 18.234], [8.366, 3.68, 19.365], [1.293, 6.977, 17.899], [6.154, 5.828, 15.352], [3.0, 0.066, 21.492], [5.401, 8.814, 23.506], [1.732, 8.906, 19.884], [9.505, 3.564, 23.081], [6.097, 7.487, 17.843], [1.587, 5.319, 21.978], [2.575, 0.054, 17.412], [1.146, 4.827, 16.311], [0.724, 2.189, 17.342], [1.59, 1.817, 21.977], [0.469, 7.068, 21.688], [4.676, 8.11, 14.956], [6.84, 1.815, 21.986], [9.779, 1.028, 18.998], [3.198, 1.758, 15.31], [7.913, 6.975, 18.87], [10.323, 8.036, 16.858], [5.725, 3.566, 21.693], [7.068, 5.235, 19.808], [1.589, 8.817, 21.976], [0.474, 0.067, 21.687], [0.152, 5.316, 23.503], [5.398, 5.316, 23.506], [2.887, 10.408, 13.191], [4.389, 3.959, 19.292], [9.503, 7.066, 23.08], [8.251, 0.059, 21.5], [1.655, 5.505, 19.93], [4.277, 5.851, 19.258], [6.802, 1.813, 15.602], [8.554, 10.12, 19.425], [2.998, 3.567, 21.496], [9.508, 0.063, 23.079], [8.211, 5.318, 23.454], [8.214, 1.817, 23.455], [9.479, 1.245, 16.793], [2.958, 5.321, 23.449], [10.334, 3.438, 19.329], [5.629, 3.586, 17.724], [6.838, 8.816, 21.983], [2.993, 7.075, 21.494], [0.472, 3.568, 21.688], [2.961, 1.818, 23.449], [4.25, 7.067, 23.078], [5.402, 1.815, 23.506], [2.733, 7.165, 19.373], [1.764, 1.558, 19.786], [8.211, 8.815, 23.456], [6.502, 7.702, 15.897], [5.312, 0.41, 13.803], [4.168, 0.873, 12.675], [3.378, 9.915, 15.365], [6.395, 9.402, 12.52], [5.607, 8.408, 18.966], [10.091, 9.926, 16.68], [3.461, 2.842, 14.246], [4.322, 1.568, 18.73], [0.467, 2.015, 19.044], [7.16, 3.985, 15.844], [8.143, 2.877, 17.498], [5.28, 0.064, 16.491], [4.443, 6.166, 13.919], [9.871, 1.817, 14.95], [7.118, 9.523, 14.812], [1.154, 8.402, 12.914], [0.954, 3.817, 13.982], [4.175, 8.765, 19.171]]}, "structure_after_r2SCAN": {"cell_angstrom": [10.5, 10.5, 29.0], "elements": "O Si Si Si O O O Si O O O Si Si O Si O Si Si Si O Si O O Si O O O Si Si O O O O O Si O O Si O O Si O O O O Si O O Si O O O O Si O Si O O O Si Si O O Si O O O O O O O O Hf O O Hf O O O O Hf O O Hf Hf O Hf O O O Hf O Hf O O O O O Hf O Hf O O O Hf O O Hf O O Hf Hf O O Hf O O O O Hf Hf O O O O Hf O Hf O O Hf O O O Hf O O O Hf O Hf O O Hf O Be Tm Tm Be O Be O Be Tm O O Tm O O O O O", "tags": "111000111110010001101110010110011100010110000011001010110000011100100001212122111212211222111112212121112212111121222211221111222212112222221121111111111111111111", "positions_angstrom": [[5.862, 4.54, 12.319], [4.328, 4.041, 11.8], [6.405, 7.358, 9.439], [1.159, 3.825, 6.282], [6.919, 7.622, 6.298], [6.469, 1.469, 6.52], [10.172, 4.181, 10.23], [9.045, 3.677, 11.293], [9.003, 4.197, 14.686], [7.644, 0.069, 11.4], [1.834, 8.688, 15.461], [8.874, 3.632, 6.608], [10.361, 4.846, 8.783], [6.522, 7.06, 12.758], [3.841, 4.795, 6.086], [1.033, 4.197, 7.869], [7.846, 0.888, 7.197], [8.212, 1.079, 10.297], [4.287, 9.489, 10.363], [4.77, 3.497, 5.687], [6.945, 5.724, 11.911], [9.816, 0.964, 10.239], [3.257, 8.612, 11.275], [8.081, 8.376, 7.182], [1.217, 0.791, 8.519], [8.378, 5.002, 11.983], [1.856, 8.238, 7.7], [1.203, 7.749, 14.308], [0.456, 0.01, 9.694], [8.982, 2.022, 6.901], [10.392, 9.069, 9.152], [2.191, 6.425, 14.208], [5.591, 8.479, 10.317], [8.464, 7.468, 16.727], [2.26, 1.358, 7.416], [3.602, 4.779, 7.685], [3.718, 9.927, 8.91], [10.078, 3.213, 14.012], [2.317, 4.683, 5.494], [7.952, 2.677, 10.602], [6.323, 0.441, 15.082], [7.567, 8.204, 8.741], [1.594, 2.268, 6.268], [10.159, 4.002, 5.656], [4.715, 6.122, 5.764], [6.066, 3.047, 6.57], [3.507, 5.321, 12.215], [4.031, 2.64, 12.695], [0.318, 7.854, 8.175], [0.245, 6.421, 8.949], [1.432, 10.343, 10.962], [8.157, 9.908, 6.641], [3.502, 4.372, 14.778], [4.162, 3.597, 8.628], [9.731, 2.846, 12.474], [1.935, 4.894, 14.772], [7.372, 3.883, 6.046], [3.384, 2.216, 8.229], [7.768, 0.681, 8.782], [3.17, 9.232, 7.533], [5.41, 7.195, 6.774], [4.199, 3.752, 10.219], [6.877, 6.165, 10.364], [2.154, 9.503, 12.108], [5.585, 6.609, 8.289], [2.811, 0.039, 6.64], [4.806, 0.178, 11.313], [9.612, 7.793, 7.055], [8.996, 4.578, 7.93], [4.389, 8.449, 6.842], [5.712, 3.369, 8.142], [10.287, 7.348, 14.907], [4.408, 0.197, 22.961], [9.396, 5.591, 18.338], [5.88, 0.198, 21.576], [3.12, 10.554, 19.283], [3.115, 8.955, 23.333], [8.4, 7.196, 21.382], [7.171, 2.071, 19.658], [7.022, 8.894, 19.705], [2.798, 2.152, 17.107], [8.403, 3.697, 21.383], [9.534, 8.496, 18.84], [4.408, 3.698, 22.964], [6.992, 5.45, 21.868], [7.831, 0.292, 17.619], [0.911, 5.009, 18.141], [5.875, 7.199, 21.574], [0.309, 1.947, 23.384], [0.308, 8.949, 23.386], [6.354, 1.712, 17.757], [2.896, 3.93, 18.113], [8.517, 3.804, 19.254], [1.448, 7.075, 17.788], [6.258, 5.926, 15.281], [3.154, 0.199, 21.375], [5.556, 8.946, 23.389], [1.877, 9.026, 19.771], [9.66, 3.697, 22.964], [6.214, 7.613, 17.734], [1.741, 5.452, 21.862], [2.707, 0.165, 17.314], [1.241, 4.905, 16.193], [0.853, 2.308, 17.243], [1.745, 1.95, 21.861], [0.624, 7.201, 21.571], [4.814, 8.22, 14.823], [6.995, 1.948, 21.869], [9.949, 1.118, 18.9], [3.333, 1.837, 15.244], [8.045, 7.088, 18.752], [10.454, 8.14, 16.78], [5.88, 3.699, 21.577], [7.217, 5.365, 19.694], [1.744, 8.95, 21.86], [0.629, 0.2, 21.57], [0.306, 5.449, 23.387], [5.553, 5.449, 23.39], [2.929, 10.486, 13.142], [4.524, 4.084, 19.179], [9.658, 7.198, 22.964], [8.406, 0.192, 21.383], [1.808, 5.625, 19.816], [4.428, 5.971, 19.15], [6.925, 1.899, 15.492], [8.702, 10.237, 19.317], [3.152, 3.7, 21.38], [9.663, 0.196, 22.963], [8.366, 5.45, 23.337], [8.369, 1.95, 23.338], [9.623, 1.345, 16.699], [3.112, 5.454, 23.333], [10.473, 3.552, 19.22], [5.776, 3.698, 17.612], [6.993, 8.948, 21.867], [3.148, 7.208, 21.378], [0.627, 3.7, 21.571], [3.116, 1.951, 23.332], [4.405, 7.2, 22.962], [5.556, 1.948, 23.39], [2.883, 7.285, 19.261], [1.914, 1.694, 19.66], [8.366, 8.948, 23.34], [6.632, 7.798, 15.803], [5.36, 0.471, 13.763], [4.225, 0.927, 12.624], [3.492, 10.015, 15.287], [6.416, 9.406, 12.5], [5.75, 8.539, 18.856], [10.229, 10.025, 16.574], [3.557, 2.914, 14.184], [4.464, 1.695, 18.63], [0.609, 2.135, 18.92], [7.284, 4.082, 15.752], [8.277, 2.968, 17.398], [5.422, 0.139, 16.42], [4.546, 6.248, 13.854], [10.078, 1.836, 14.852], [7.229, 9.614, 14.709], [1.177, 8.474, 12.864], [1.087, 3.878, 13.857], [4.321, 8.894, 19.066]]}, "notes_on_the_results": {"known_limit": "Where our DFT code holds a lanthanide's 4f shell in the core, it uses pslibrary's PAW files with an added f projector. That projector was set by agreement with VASP, so a repeat in VASP isn't wholly independent. "}, "run_times": ["melt and quench of 2 cells with the learned potential PET-MAD, 64 runs (162 atoms): 2,083 to 5,245 s each on 4 vCPUs (AMD EPYC, Intel Xeon).", "r²SCAN relaxation in our DFT code, 128 runs (162 atoms): 116 to 1,040 s each on 16 vCPUs (AMD EPYC, Intel Xeon).", "HSE06 single point in our DFT code, 4 runs (162 atoms): 441 to 1,067 s each on 16 vCPUs (AMD EPYC, Intel Xeon)."]}